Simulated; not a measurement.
{"formula": "Sc3Te4", "space_group": "R3m", "property": "Bader charges", "method": {"name": "r²SCAN+rVV10, with Bader's analysis of the density", "program": "our DFT code", "known_error": "In our tests on over 100 crystals, our DFT code's and VASP's mean charges of an element differed by 0.01 e in the median, and by about 0.3 e at most, in perchlorates, where our DFT code's match a calculation with all the electrons."}, "notes": ["Sites are numbered by element in the order of the structure's list, and are given only where an element's atoms differ by 0.05 e or more.", "A Bader charge is not an oxidation state: in a salt it's usually smaller, and in an alloy it also counts how the atoms share the space.", "Our own script averages the atoms' charges, and gives any maximum of the density on a bond between two like atoms of a non-metal or metalloid to those atoms.", "Electrons between the atoms, as in an electride, count as an atom's unless the density has a maximum there.", "The values leave out spin–orbit coupling."], "structure": {"cell": {"a": 4.122, "c": 41.001}, "sites": [["Sc", "3a", 0, 0, 0], ["Sc", "3a", 0, 0, 0.0886], ["Sc", "3a", 0, 0, 0.5099], ["Te", "3a", 0, 0, 0.2142], ["Te", "3a", 0, 0, 0.3799], ["Te", "3a", 0, 0, 0.63], ["Te", "3a", 0, 0, 0.7976]], "relaxed_in": "r²SCAN+rVV10", "starting_structure": "a calculated one from the Materials Project"}, "values": {"mean_charges_e": {"Sc": 1.61, "Te": -1.21}, "charges_of_unlike_sites_e": {"Sc1": 1.64, "Sc2": 1.54, "Sc3": 1.65, "Te1": -1.01, "Te2": -1.39, "Te3": -1.01, "Te4": -1.41}, "mean_basin_volumes_Å3": {"Sc": 12.1, "Te": 41.2}}, "ground_state": {"method": "r²SCAN+rVV10", "program": "our DFT code", "energy_above_hull_meV_per_atom": 84, "magnetic_order": "none"}, "notes_on_the_results": {"notes": ["The remaining notes are on the crystal's structure and ground state.", "The crystal lies 84 meV per atom above another structure of this formula, one built by analogy with a form of Y₃Te₄, in space group Pbam."]}, "run_times": {"this_property": ["Our DFT code, r²SCAN+rVV10 single point with Bader charges (7 atoms, 432 k-points): 36 s on 4 vCPUs (AMD EPYC)."]}}